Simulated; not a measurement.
{"formula": "C21H17AsO", "space_group": "P2_1", "property": "Bader charges", "method": {"name": "r²SCAN+rVV10, with Bader's analysis of the density", "program": "our DFT code", "known_error": "In our tests on over 100 crystals, our DFT code's and VASP's mean charges of an element differed by 0.01 e in the median, and by about 0.3 e at most, in perchlorates, where our DFT code's match a calculation with all the electrons."}, "notes": ["Sites are numbered by element in the order of the structure's list, and are given only where an element's atoms differ by 0.05 e or more.", "A Bader charge is not an oxidation state: in a salt it's usually smaller, and in an alloy it also counts how the atoms share the space.", "Our own script averages the atoms' charges, and gives any maximum of the density on a bond between two like atoms of a non-metal or metalloid to those atoms.", "The remaining notes are on the crystal's structure and ground state.", "In a crystal of molecules, the gap in r²SCAN+rVV10 was typically 35 to 45% narrower than by G₀W₀ in our tests."], "values": {"mean_charges_e": {"C": -0.03, "H": 0.05, "As": 0.91, "O": -1.17}, "charges_of_unlike_sites_e": {"C1": -0.03, "C2": -0.04, "C3": -0.33, "C4": -0.04, "C5": -0.05, "C6": -0.03, "C7": -0.05, "C8": -0.04, "C9": -0.37, "C10": -0.04, "C11": -0.02, "C12": -0.05, "C13": -0.35, "C14": -0.04, "C15": -0.04, "C16": 0.01, "C17": -0.02, "C18": -0.04, "C19": 0.52, "C20": -0.04, "C21": 0.45}, "mean_basin_volumes_Å3": {"C": 11.3, "H": 6.6, "As": 23.8, "O": 14.5}}, "structure": {"cell": {"a": 11.534, "b": 6.022, "c": 12.568, "beta": 115.12}, "sites": [["C", "2a", 0.0017, -0.0068, 0.2779], ["C", "2a", 0.0125, 0.3573, 0.3616], ["C", "2a", 0.0596, 0.201, 0.3082], ["C", "2a", 0.0925, 0.8067, 0.6155], ["C", "2a", 0.1035, 0.4428, 0.6999], ["C", "2a", 0.1267, 0.1794, 0.0312], ["C", "2a", 0.1302, 0.0422, 0.943], ["C", "2a", 0.1504, 0.5996, 0.6466], ["C", "2a", 0.1908, 0.1137, 0.1476], ["C", "2a", 0.1992, 0.8441, 0.9712], ["C", "2a", 0.2611, 0.9133, 0.1772], ["C", "2a", 0.265, 0.779, 0.0878], ["C", "2a", 0.3118, 0.0175, 0.3757], ["C", "2a", 0.3244, 0.8658, 0.3017], ["C", "2a", 0.3453, 0.1779, 0.5692], ["C", "2a", 0.3579, 1, 0.5023], ["C", "2a", 0.3824, 0.1589, 0.6887], ["C", "2a", 0.4134, 0.8041, 0.5628], ["C", "2a", 0.434, 0.9598, 0.7463], ["C", "2a", 0.4521, 0.7832, 0.683], ["C", "2a", 0.4934, 0.2472, 0.0782], ["H", "2a", 0.0401, 0.8712, 0.2378], ["H", "2a", 0.0582, 0.5188, 0.3863], ["H", "2a", 0.0737, 0.3345, 0.0082], ["H", "2a", 0.0787, 0.0887, 0.8516], ["H", "2a", 0.1283, 0.9278, 0.5728], ["H", "2a", 0.1485, 0.2807, 0.723], ["H", "2a", 0.2008, 0.7403, 0.9014], ["H", "2a", 0.2315, 0.5608, 0.6281], ["H", "2a", 0.3192, 0.6253, 0.1099], ["H", "2a", 0.3052, 0.3337, 0.5259], ["H", "2a", 0.3778, 0.7123, 0.3314], ["H", "2a", 0.3712, 0.2957, 0.7397], ["H", "2a", 0.4015, 0.1981, 0.0771], ["H", "2a", 0.4264, 0.6635, 0.5151], ["H", "2a", 0.4828, 0.2722, 0.989], ["H", "2a", 0.4354, 0.6168, 0.8803], ["H", "2a", 0.5051, 0.129, 0.2742], ["As", "2a", 0.2147, 0.2766, 0.2885], ["O", "2a", 0.4629, 0.9531, 0.8624]], "relaxed_in": "r²SCAN+rVV10", "starting_structure": "a measured one from the Crystallography Open Database"}, "ground_state": {"method": "r²SCAN+rVV10", "program": "our DFT code", "energy_above_hull_meV_per_atom": 202, "magnetic_order": "none"}, "notes_on_the_results": {"notes": ["The basins leave out 2% of the cell, where the density is under 0.001 electrons per bohr³.", "The remaining notes are on the crystal's structure and ground state.", "Its volume ends 8% smaller than in the measured structure from which it began. The calculation leaves out thermal and zero-point expansion."]}, "run_times": {"this_property": ["Our DFT code, r²SCAN+rVV10 single point with Bader charges (80 atoms, 54 k-points): 47 s on 16 vCPUs (Intel Xeon)."]}}